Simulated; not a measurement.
{"property": "segregation of a dopant, solute or vacancy to a planar fault", "host": "Cu", "host_structure": "fcc", "fault": "intrinsic stacking fault on (1 1 1)", "guest": "Ta on a site of Cu", "series": ["Guests on sites of Cu at the intrinsic stacking fault on (1 1 1) in fcc Cu"], "definition": "A segregation energy is that of the cell with the guest at a site, less that with it at the reference, 11.4 Å from the fault's middle. A negative one means that the fault binds the guest.", "method": "r²SCAN, with plane waves and PAW, in a fixed periodic cell of 132 sites, in which the faults lie 23 Å apart and the guest 8.8 Å from its images. The learned potential PET-MAD, which knows no charge, relaxed 15 starts, with the guest or its neighbours pushed off each site. r²SCAN relaxed every atom, from each ideal site, keeping each start's symmetry. The plane waves faded out smoothly about a cutoff of 450 eV, with Gaussian smearing of 0.2 eV, and energies are taken to zero width. It was relaxed on 4×4×1 k-points, and its energy is on 7×7×2. The DFT code's search for lower electronic states ran on each final structure, on the coarser mesh, and included magnetic ones. PBEsol and RPBE repeated the main sites as single points on r²SCAN's structures, at 360 and 360 eV. The structures were scaled by 0.997 for PBEsol and 1.027 for RPBE, which brings the pure host to that functional's own volume. There is no spin–orbit coupling, and no vibration or temperature. Neighbours are listed out to 3.08 Å, or to 1.22 times the nearest one's distance if that is more.", "known_errors": "No segregation energy has been checked directly. The changes that they imply in an intrinsic fault's energy missed their check against four measured alloys of Cu and Ag, with 5 to 10% of solute: all fell, as measured, but the median error was 75% (8 mJ/m²), and the three of Cu fell too far. Wider or longer cells, or denser k-meshes, moved the energies of ten substitutional solutes in nonmagnetic elemental metals by 0.005 eV (5%) on average, and at most by 0.02. Larger cells weren't tried in compounds. A search with three times the starts and no symmetry changed one of 13 cases drawn at random, none of them an interstitial, by over 0.01 eV. That was Ni in TiN, by 0.06, which can leave its site in several directions. A metal's expansion is an estimate, corrected by the finer mesh's stress and a guessed stiffness, and can differ by 0.05 Å from its relaxed structure's.", "segregation_energy_on_the_site_nearest_the_fault's_middle_eV": {"r2SCAN": 0.019, "PBEsol": 0.014, "RPBE": 0.02}, "agreement": "The methods agree on the sign. They span 0.006, or 34% of their mean size.", "lowest_site_near_the_fault": {"height_ang": -3.1, "segregation_energy_eV": {"r2SCAN": -0.026, "PBEsol": -0.027, "RPBE": -0.015}}, "sites": [{"height_ang": -1.04, "segregation_energy_eV": {"r2SCAN": 0.019, "PBEsol": 0.014, "RPBE": 0.02}, "r2SCAN": {"without_the_guest": {"stacking": "hexagonal", "neighbours_ang": "9 Cu at 2.529, 3 Cu at 2.535", "bader_charge_e": 0.0}, "neighbours_ang": "6 Cu at 2.582, 3 Cu at 2.599, 3 Cu at 2.606", "move_off_the_site_ang": 0.01, "bader_charge_e": 1.19, "segregation_on_the_coarser_mesh_eV": 0.015}}, {"height_ang": -3.1, "segregation_energy_eV": {"r2SCAN": -0.026, "PBEsol": -0.027, "RPBE": -0.015}, "r2SCAN": {"without_the_guest": {"stacking": "cubic", "neighbours_ang": "12 Cu at 2.528", "bader_charge_e": 0.0}, "neighbours_ang": "6 Cu at 2.582, 3 Cu at 2.590, 3 Cu at 2.599", "move_off_the_site_ang": 0.01, "bader_charge_e": 1.18, "segregation_on_the_coarser_mesh_eV": -0.027}}, {"height_ang": -5.17, "segregation_energy_eV": {"r2SCAN": -0.013}, "r2SCAN": {"without_the_guest": {"stacking": "cubic", "neighbours_ang": "12 Cu at 2.528", "bader_charge_e": 0.0}, "neighbours_ang": "6 Cu at 2.582, 6 Cu at 2.594", "move_off_the_site_ang": 0.0, "bader_charge_e": 1.18, "segregation_on_the_coarser_mesh_eV": 0.007}}, {"height_ang": -9.3, "segregation_energy_eV": {"r2SCAN": -0.003}, "r2SCAN": {"without_the_guest": {"stacking": "cubic", "neighbours_ang": "12 Cu at 2.528", "bader_charge_e": 0.0}, "neighbours_ang": "6 Cu at 2.582, 6 Cu at 2.595", "move_off_the_site_ang": 0.0, "bader_charge_e": 1.18, "segregation_on_the_coarser_mesh_eV": -0.007}}, {"height_ang": 11.36, "role": "the reference", "stands_at_eV": 0.0, "r2SCAN": {"without_the_guest": {"stacking": "cubic", "neighbours_ang": "12 Cu at 2.528", "bader_charge_e": 0.0}, "neighbours_ang": "6 Cu at 2.582, 6 Cu at 2.595", "move_off_the_site_ang": 0.0, "bader_charge_e": 1.18}}], "change_in_the_fault's_energy_for_each_percent_of_those_sites_mJ_per_m2": {"about": "It's an estimate for dilute guests spread at random, with no segregation. One part sums the energies on the 6 atomic planes of Cu nearest the fault, and is uncertain by about 0.9, from the reference alone. The other is from the fault's own stress, as each per cent changes the lattice by +0.232%, taken as alike along all axes.", "r2SCAN": -0.3, "its_parts": {"from_the_sites": -1.1, "from_the_lattice": 0.8}}, "relaxation_volume_at_the_reference_from_the_cell's_pressure_r2SCAN_ang3": 8.0, "clean_fault_r2SCAN": {"energy_mJ_per_m2": 50.4, "expansion_along_the_normal_ang": 0.01, "volume_for_each_site_ang3": 11.43}, "perfect_crystal_r2SCAN": {"space_group": "Fm-3m (225)", "unstrained_cell_to_which_the_indices_refer": {"a_ang": 3.576, "b_ang": 3.576, "c_ang": 3.576, "alpha": 90.0, "beta": 90.0, "gamma": 90.0}, "bulk_modulus_at_fixed_shape_and_sites_GPa": 162}, "structures_r2SCAN": {"about": "The atoms are those nearest the guest, in Å from it, with z along the fault's normal.", "cell_ang": [[7.585, -4.379, 0.0], [0.0, 8.759, 0.0], [0.0, 0.0, 22.719]], "at_a_height_of_-1.04_ang": ["Ta 0.000 0.000 0.000", "Cu 1.308 2.226 -0.007", "Cu 2.582 0.020 -0.007", "Cu -1.274 -2.246 -0.007", "Cu 1.274 -2.246 -0.007", "Cu -2.582 0.020 -0.007", "Cu -1.308 2.226 -0.007", "Cu 1.294 0.747 2.127", "Cu 0.000 -1.495 2.127", "Cu -1.294 0.747 2.127", "Cu 1.291 0.746 -2.137", "Cu 0.000 -1.491 -2.137", "Cu -1.291 0.746 -2.137", "Cu -2.509 -1.449 -2.073", "Cu -2.510 -1.449 2.071", "Cu 2.509 -1.449 -2.073", "Cu 2.510 -1.449 2.071", "Cu 0.000 2.897 -2.073", "Cu 0.000 2.898 2.071", "Cu 0.000 0.000 4.161", "Cu -3.779 -2.182 -0.006", "Cu 0.000 4.363 -0.006", "Cu 3.779 -2.182 -0.006", "Cu 1.262 -3.669 2.083", "Cu -2.546 2.927 2.083", "Cu 1.259 -3.670 -2.089", "Cu -2.549 2.926 -2.089", "Cu -1.265 -0.731 -4.170", "Cu 0.000 1.461 -4.170", "Cu 1.265 -0.731 -4.170"], "at_the_reference": ["Ta 0.000 0.000 0.000", "Cu 1.291 2.236 0.000", "Cu 2.582 0.000 0.000", "Cu -1.291 -2.236 0.000", "Cu 1.291 -2.236 0.000", "Cu -2.582 0.000 0.000", "Cu -1.291 2.236 0.000", "Cu 1.294 0.747 -2.121", "Cu -1.294 -0.747 2.121", "Cu 1.294 -0.747 2.121", "Cu 0.000 -1.494 -2.121", "Cu 0.000 1.494 2.121", "Cu -1.294 0.747 -2.121", "Cu 2.517 1.453 2.071", "Cu -2.517 -1.453 -2.071", "Cu 0.000 -2.906 2.071", "Cu 2.517 -1.453 -2.071", "Cu -2.517 1.453 2.071", "Cu 0.000 2.906 -2.071", "Cu 3.793 2.190 0.000", "Cu 0.000 4.379 0.000", "Cu 3.793 -2.190 0.000", "Cu 2.544 -2.927 2.079", "Cu 1.262 -3.667 -2.079", "Cu -1.262 3.667 2.079", "Cu -2.544 2.927 -2.079", "Cu 1.265 0.730 4.156", "Cu -1.265 -0.730 -4.156", "Cu 0.000 -1.460 4.156", "Cu 1.265 -0.730 -4.156"]}, "run_times": ["r²SCAN relaxation of the perfect crystal, in the DFT code (1 atoms): 12 s on 8 vCPUs (AMD EPYC).", "r²SCAN relaxation of a fault, with single points of it and of the perfect crystal, in the DFT code (11 atoms): 221 s on 16 vCPUs (AMD EPYC).", "a search of a guest's sites and forms on the learned potential PET-MAD (132 atoms): 47 s on 16 vCPUs (AMD EPYC).", "r²SCAN runs of the wide cell without a guest, in the DFT code, 2 runs (132 atoms): 45 to 160 s each on 16 vCPUs (AMD EPYC).", "r²SCAN relaxation and single point of a guest at one site, in the DFT code, 5 runs (132 atoms): 610 to 1,251 s each on 16 vCPUs (AMD EPYC).", "PBEsol search for the perfect crystal's volume, in the DFT code (1 atoms): 4 s on 8 vCPUs (AMD EPYC).", "PBEsol single points on r²SCAN's structures, in the DFT code, 3 runs (132 atoms): 276 to 615 s each on 16 vCPUs (AMD EPYC).", "RPBE search for the perfect crystal's volume, in the DFT code (1 atoms): 6 s on 8 vCPUs (AMD EPYC).", "RPBE single points on r²SCAN's structures, in the DFT code, 3 runs (132 atoms): 255 to 470 s each on 16 vCPUs (AMD EPYC)."]}